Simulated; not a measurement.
{"formula": "AgAuGa2Se4", "space_group": "I-4", "property": "electronic permittivity and Born charges", "method": {"name": "HSE06 perturbation theory, with the ions held, on the structure from r²SCAN+rVV10", "program": "dft", "known_error": "In our tests of HSE06 on 19 crystals without moments, the electronic permittivity was typically 2% from the measured one, and at worst 35% too low."}, "notes": ["The values leave out spin–orbit coupling.", "The remaining notes are on the crystal's structure and ground state.", "r²SCAN+rVV10 puts Cu's and Ag's filled d levels too high, so such a compound's gap is typically 0.6 to 1.1 eV too narrow, and can close."], "caution": "Some of these results are doubtful; see the notes after them.", "structure": {"cell": {"a": 5.934, "c": 11.039}, "sites": [["Ag", "2a", 0, 0, 0], ["Au", "2c", 0, 0.5, 0.25], ["Ga", "2b", 0, 0, 0.5], ["Ga", "2d", 0, 0.5, 0.75], ["Se", "8g", 0.2223, 0.2484, 0.6258]], "relaxed_in": "r²SCAN+rVV10", "starting_structure": "a calculated one from the Open Quantum Materials Database"}, "values": {"electronic_permittivity": null, "refractive_index": null, "principal_refractive_indices": null, "birefringence": null, "reflectance_below_the_gap": null, "electronic_polarisability_Å3_per_formula_unit": null, "electronic_permittivity_tensor": null, "born_charges_e": null}, "ground_state": {"method": "r²SCAN+rVV10", "program": "dft", "energy_above_hull_meV_per_atom": 54, "magnetic_order": "none"}, "notes_on_the_results": {"notes": ["The numbers that follow are only as calculated, and are too unsure to count as results. The response to a field didn't converge with the k-points of our usual mesh, and no finer one was run. The DFT code puts the error of ε∞ at 1.", "Electronic permittivity ε∞, with the ions held: 8.29 in the plane of a and b and 8.04 along c, with a mean of 8.21. Well below the gap and above the vibrations, the mean gives a refractive index of 2.865, and the birefringence is 0.044, with the lower index for a field along c.", "Born charges in e, as means over directions: Ag +1.18, Au +1.53, Ga1 +2.76 (principal values +2.59, +2.59 and +3.09), Ga2 +2.76, Se −2.06 (principal values −2.89, −1.87 and −1.41).", "Where the gap without exact exchange is narrow or closed, as it is here, HSE06's electronic permittivity can be far off.", "The structure's stability wasn't tested in HSE06. In r²SCAN+rVV10 a vibration at Γ is imaginary, at 21i cm⁻¹."]}, "run_times": {"this_property": ["HSE06 single point (8 atoms, 4×4×4 k-mesh): 29 s on 16 vCPUs (Intel Xeon).", "HSE06 DFPT permittivity and Born charges with their ground state (8 atoms, 4×4×4 k-mesh, 8×8×8 k-mesh for the field's response in a reduced basis, 3×3×3 k-mesh for the exact exchange in that response): 24 min on 32 vCPUs (Intel Xeon).", "Together these used 13 vCPU-hours."]}}